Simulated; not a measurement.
{"formula": "RbOs2O6", "space_group": "Fd-3m", "property": "sound speeds, the Debye temperature, and rough estimates of the thermal conductivity", "method": {"name": "Christoffel's equation for sound, starting from the crystal as relaxed in AM05", "program": "VASP 6.6.1", "run_in": "AM05", "by_quantity": ["Debye temperature, longitudinal speed of sound, transverse speed of sound: AM05, from the elastic constants"], "in_general": "The elastic constants, from strained cells in the ground state's own method, give the speeds and the Debye temperature. Cahill's model gives the conductivity of a glass, and Slack's formula a rough one for the crystal, with no scattering calculated and the anharmonicity guessed from Poisson's ratio. In our test on 51 measured crystals, with r²SCAN's elastic constants, Slack's was typically off by a factor of 2.6, either way. The ground state's own program gives the stresses. Our own scripts fit the elastic constants to them, and apply the published formulas."}, "structure": {"origin_choice": 2, "cell": {"a": 10.125}, "sites": [["Rb", "8a", 0.125, 0.125, 0.125], ["Os", "16d", 0.5, 0.5, 0.5], ["O", "48f", 0.4358, 0.125, 0.125]], "relaxed_in": "AM05", "starting_structure": "a measured one from the Crystallography Open Database"}, "values": {"longitudinal_sound_speed_of_a_polycrystal_in_km/s": 5.98, "shear_sound_speed_of_a_polycrystal_in_km/s": 3.49, "Debye_mean_of_the_sound_speeds_in_km/s": 3.86, "highest_sound_speed_in_any_direction_in_km/s": 6.18, "lowest_sound_speed_in_any_direction_in_km/s": 3.14, "acoustic_impedance_of_a_polycrystal_in_MRayl": 43.0, "Debye_temperature_from_the_elastic_constants_in_K": 472, "least_lattice_thermal_conductivity_at_300_K_by_Cahill's_model_in_W/(m_K)": 1.05, "lattice_thermal_conductivity_at_300_K_by_Slack's_formula_in_W/(m_K)": null}, "notes_on_the_results": {"notes": ["Sound, from the elastic constants by VASP's AM05: in a polycrystal 5.98 km/s lengthwise and 3.49 in shear, from a bulk modulus of 140 GPa, a shear modulus of 87.5 GPa and a density of 7.19 g/cm³. Its acoustic impedance is 43.0 MRayl.", "The three waves' speeds in km/s are 5.71, 3.74 and 3.74 along a. Over all directions they range from 3.14 to 6.18.", "Debye temperature: 472 K, from a mean speed of 3.86 km/s, which is over the single crystal's directions and weights the slowest waves most.", "Cahill's model gives 1.05 W/(m K) at 300 K for the conductivity that its lattice would have as a glass, which is roughly the least that it could have.", "In AM05 it is a metal, whose electrons carry and scatter heat, so Slack's estimate is left out."]}, "run_times": {"this_calculation": ["The learned potential PET-OMat, finite-difference Hessian to precondition DFT's relaxation, 2 runs (18 atoms): 12 s each on 4 vCPUs (AMD EPYC).", "VASP, AM05 relaxation in a fixed cell for the elastic constants, 2 runs (18 atoms, 8×8×8 k-mesh): 14 min (5 steps) and 15 min (4 steps) on 32 vCPUs (AMD EPYC).", "Together these used 15 vCPU-hours."]}}